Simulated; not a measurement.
{"formula": "BiFeF6", "space_group": "R-3", "property": "infrared spectrum", "method": {"name": "r²SCAN+U (U = 2.5 eV on Fe), from the harmonic vibrations at Γ and the Born charges, with those charges from Berry phases, and with the electronic permittivity in HSE06", "program": "dft", "known_error": "In our tests of r²SCAN on 200 measured infrared and Raman lines of 41 crystals, half of the frequencies were within 1.6% and nine in ten within 7%, soft ones worst, but no intensity was compared with a measurement; none of those tests was on a magnet."}, "notes": ["In our tests HSE06's electronic permittivity was 5% below the measured one in MnO, and 7 to 25% below PBEsol+U's in four oxides.", "By symmetry, the optical modes are 3Ag + 3Eg, seen in Raman spectra alone; and 4Au + 4Eu, seen in infrared spectra alone.", "Only a few kinds of bond are examined in naming a mode's motion, so it may also stretch others.", "The magnetic order has less symmetry than the atoms, and the modes are averaged over its domains, so any splitting that it causes is left out.", "The lines are at their harmonic, transverse frequencies. Stability away from Γ wasn't calculated. Intensities are areas, averaged over directions and for a mole of the formula as it's written. A relative one has the largest as 100, and is null where symmetry forbids the line. Brackets give the direction of the field that is absorbed. Only the main shares of the kinetic energy are given.", "The values leave out spin–orbit coupling.", "The remaining notes are on the crystal's structure and ground state.", "In our tests on five chlorides and bromides, the gap in r²SCAN with a U was up to 1.5 eV too narrow. We have tested no fluoride, whose gap may be several eV too narrow.", "r²SCAN+U can choose the wrong magnetic order, or give one to a crystal that really has none."], "values": {"infrared_active_lines": 8, "strongest_line_cm-1": 393, "its_intensity_km_per_mol": 1465, "total_intensity_km_per_mol": 3877, "highest_polar_longitudinal_frequency_cm-1": 588, "lines": [{"frequency_cm-1": 101, "symmetry": "Au (∥ c)", "relative_intensity": 4, "raman_active": false, "kinetic_energy": "F 70%, Bi 26%"}, {"frequency_cm-1": 105, "symmetry": "Eu (⊥ c)", "relative_intensity": 9, "raman_active": false, "kinetic_energy": "F 75%, Bi 21%"}, {"frequency_cm-1": 114, "symmetry": "Eg", "relative_intensity": null, "raman_active": true, "kinetic_energy": "F 100%", "motion": "turns FeF₆ groups"}, {"frequency_cm-1": 148, "symmetry": "Eu (⊥ c)", "relative_intensity": 18, "raman_active": false, "kinetic_energy": "F 67%, Fe 17%, Bi 16%", "motion": "bends FeF₆ groups"}, {"frequency_cm-1": 181, "symmetry": "Au (∥ c)", "relative_intensity": 30, "raman_active": false, "kinetic_energy": "F 86%", "motion": "bends FeF₆ groups"}, {"frequency_cm-1": 206, "symmetry": "Ag", "relative_intensity": null, "raman_active": true, "kinetic_energy": "F 100%", "motion": "turns FeF₆ groups"}, {"frequency_cm-1": 247, "symmetry": "Ag", "relative_intensity": null, "raman_active": true, "kinetic_energy": "F 100%", "motion": "bends FeF₆ groups"}, {"frequency_cm-1": 265, "symmetry": "Au (∥ c)", "relative_intensity": 6, "raman_active": false, "kinetic_energy": "F 54%, Fe 33%", "motion": "bends FeF₆ groups"}, {"frequency_cm-1": 271, "symmetry": "Eg", "relative_intensity": null, "raman_active": true, "kinetic_energy": "F 100%", "motion": "bends FeF₆ groups"}, {"frequency_cm-1": 277, "symmetry": "Eu (⊥ c)", "relative_intensity": 39, "raman_active": false, "kinetic_energy": "F 66%, Fe 26%", "motion": "bends FeF₆ groups"}, {"frequency_cm-1": 393, "symmetry": "Eu (⊥ c)", "relative_intensity": 100, "raman_active": false, "kinetic_energy": "F 61%, Fe 38%", "motion": "stretches Fe–F antisymmetrically"}, {"frequency_cm-1": 406, "symmetry": "Eg", "relative_intensity": null, "raman_active": true, "kinetic_energy": "F 100%", "motion": "stretches Fe–F antisymmetrically"}, {"frequency_cm-1": 408, "symmetry": "Au (∥ c)", "relative_intensity": 58, "raman_active": false, "kinetic_energy": "F 60%, Fe 40%", "motion": "stretches Fe–F antisymmetrically"}, {"frequency_cm-1": 565, "symmetry": "Ag", "relative_intensity": null, "raman_active": true, "kinetic_energy": "F 100%", "motion": "stretches Fe–F symmetrically"}]}, "structure": {"cell": {"a": 5.344, "c": 14.754}, "sites": [["Bi", "3a", 0, 0, 0], ["Fe", "3b", 0, 0, 0.5], ["F", "18f", 0.0324, 0.3788, 0.2435]], "relaxed_in": "r²SCAN+U (U = 2.5 eV on Fe)", "starting_structure": "a calculated one, made by putting other elements into a structure from the Materials Project or the Crystallography Open Database and relaxing it with the learned potential PET-OMat"}, "ground_state": {"method": "r²SCAN+U", "program": "dft", "energy_above_hull_meV_per_atom": 54, "magnetic_order": "antiferromagnetic"}, "notes_on_the_results": {"notes": ["The Born charges, as means over directions and each element's atoms, are 4.41 for Bi, 3.91 for Fe and −1.39 for F. A line's dipole needn't follow from the mean Born charges, since their principal values run from −2.86 to −0.59 for F."]}, "run_times": {"this_property": ["r²SCAN+U finite-difference Γ-point phonons with their ground state (16 atoms, 48 k-points, spin-polarised): 3.7 min on 16 vCPUs (Intel Xeon).", "r²SCAN+U single point with Berry-phase polarisation, 25 runs (16 atoms, 60 k-points, spin-polarised): 11 to 36 s each on 16 vCPUs, summing to 8.2 min.", "HSE06 single point (16 atoms, 12 k-points, spin-polarised): 25 s on 16 vCPUs (Intel Xeon).", "HSE06 DFPT permittivity and Born charges with their ground state (16 atoms, 12 k-points, further k-points of its own for the field's response, spin-polarised): 4.7 min on 16 vCPUs (Intel Xeon).", "Together these used 4.5 vCPU-hours."]}}